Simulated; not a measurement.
{"property": "capture of carriers at a defect's level", "host": "Hf₀.₅Zr₀.₅O₂ in hafnia's polar orthorhombic form, with Hf and Zr in alternate (001) planes", "formula": "HfZrO4", "space_group": "Pc", "defect": "Si on a site of Hf", "symbol": "Si_Hf", "level": "(-1/-2)", "series": ["Capture at the levels of Si_Hf in Hf₀.₅Zr₀.₅O₂ in hafnia's polar orthorhombic form, with Hf and Zr in alternate (001) planes", "Capture at the (-1/-2) level of Si_Hf in Hf₀.₅Zr₀.₅O₂ in hafnia's polar orthorhombic form, with Hf and Zr in alternate (001) planes, alone and with a neighbouring defect", "Capture at the (-1/-2) level of defects on a site of Hf in Hf₀.₅Zr₀.₅O₂ in hafnia's polar orthorhombic form, with Hf and Zr in alternate (001) planes", "Capture at the (-1/-2) level of Si on a cation's site, in several hosts"], "method": "Every value is calculated by DFT, and not measured, in our plane-wave PAW DFT code. Each is under its method's name: the screened hybrid HSE06; DD-r²SCAN, which is r²SCAN with a share of 1/ε∞ = 0.205 of unscreened exact exchange; the middle-range hybrid HISS; or plain r²SCAN, whose gap is too narrow. The cell has 144 sites, on r²SCAN's lattice, with one mean-value k-point and smooth cutoffs centred on 510 eV (HSE06 and HISS) and 540 eV (DD-r²SCAN and r²SCAN). Each charge's start came from a search of many sites, shapes and spins in r²SCAN and HSE06, on an earlier build. HSE06 relaxed those starts. To find two states that a downhill path joins, one charge's structure is then given the other charge and relaxed. Each method relaxed both states at those spins, and followed each along the line through the minima, with closed shells kept unpolarised. Lower electronic states were searched for at both minima's structures, and not at the other points. The points take a looser SCF tolerance than the default, which moved a test's energy by under 0.2 meV. Where the carrier leaves its orbital on the defect, the difference of the two curves is extended as a straight line. Levels have Kumagai and Oba's correction (Phys. Rev. B 89, 195205), and count from that method's own band edges. The ions beyond the cell are added, as a second vibration that a point charge displaces, to the relaxation energies, Huang–Rhys factors, light, barriers and cross-sections. Cross-sections follow Alkauskas, Yan and Van de Walle (Phys. Rev. B 90, 075202), on each method's anharmonic curves. All take HSE06's electron–phonon coupling with the bands within 26 meV of the edge, uncorrected for the cell's charge, and a point charge's Sommerfeld factor at HSE06's harmonic mean mass. That analysis is by our own code. There is no spin–orbit coupling, dispersion term, vibrational entropy or narrowing of the gap by vibrations.", "lab_check": {"result": "This kind missed most of the marks that were set before it was compared with measurements. Only its levels passed. The figures are HSE06's, mostly for Si, Ge and GaN, and no gate oxide or silicon nitride was checked.", "levels": "Passed in HSE06 and DD-r²SCAN, and missed in the other two. 55 of 57 were found, and missed by 0.13 eV on average (10% of the gap), and by up to 0.67. DD-r²SCAN's missed by 0.13, HISS's by 0.18 and r²SCAN's by 0.28. Differences within a host missed by 0.14 eV, which is 90% of their mean size, though those over 0.2 eV had the right sign in 93% of pairs. The only three in oxides (Ga₂O₃ and ZnO) were all about 0.4 eV too shallow (34 to 71% of their depth). HSE06's gaps of GaN and AlN are 8% too narrow, and the other hybrids' 5 to 16% too wide. Oxides' gaps may be further off.", "relaxation_energies": "Missed. 20 were too large by 0.17 eV on average (53% of the measured mean), as an offset and not a factor, and the other hybrids' were larger still. In GaN about 0.07 eV of that comes from how the measured ones are defined. Changes within a host were good to 28%, and those over 0.1 eV had the right sign in 96% of pairs. Ten phonon energies were 37% too low, largely as they leave out the ions beyond the cell.", "light": "Missed. All 16 energies were too low, by 0.45 eV on average (17%; DD-r²SCAN's missed by 12% and HISS's by 11%) and by up to 1.3 in ZnO, though changes over 0.2 eV within a host all had the right sign. Ten widths in GaN were within 11% on average, but their order was unreliable.", "cross_sections": "Missed badly. 30 of 44 got a value. The 16 that release under three times their relaxation energy were off by a median factor of 10, and by up to 10⁵. The other 14 were off by a median factor of about 6,000, and by up to 10¹⁰ or more, nearly all too low, as were all 7 at attractive centres.", "barriers": "Missed. The cross-sections' own had a value for only 11, which missed by 0.02 eV on average, or as much as their size. Of the 16 classical barriers on the curves, 8 were under 0.1 eV, and the rest were 0.12 to 2.3 eV. So a high barrier or a small cross-section here doesn't show that the real capture is slow."}, "known_error": "A random sample, of 69 levels of 25 defects, was repeated in HSE06 in a cell about twice as large, at one k-point. In gaps over 2 eV the levels moved by 0.3% of the gap on average, the relaxation energies by 1.5% of their mean and the barriers by 5% of theirs. In narrower gaps those were 1.3%, 7% and 27%, the last mostly in a few cases. Cross-sections typically moved under twofold, but at worst by over 10⁵ (in Ge). By the later, fuller set of those repeats, about one in nine distances between the minima, and one in seven Huang–Rhys factors, moved by 10% or more. Searching 26 crossings in all coordinates changed their barriers by about 20% of their mean, and lowered 5 by over 0.1 eV. In a small cell, VASP's HSE06 repeated 172 sums of the two relaxation energies to 0.3% of their mean in the wider gaps, and to 0.5% in the narrower. In one more it ended in another electronic state, and was 55% higher. A barrier that rests on an extended curve is rough. Searching 61 defects again, with three times the random moves, found a lower state at 7 of their 183 stable charges (4%).", "definitions": "Q is the mass-weighted distance along the straight line from the higher charge's minimum (x = 0) to the lower's (x = 1). A charge's relaxation energy is its energy at the other's structure above its own minimum. Its phonon energy is from the cell's curvature along Q about that minimum, and its Huang–Rhys factor counts the phonons in its relaxation. A barrier on the curves is the least classical energy at which the two states meet, with the carrier at its band's edge. Tunnelling or a crossing off the line can make a real activation energy far lower, and a repulsive centre's field adds to it. Marcus's is (released − λ)²/4λ, for the mean relaxation energy λ, where the two are within twofold. A capture is inverted if it releases more than the final charge's relaxation energy. Light's energies are vertical ones, between the level and that band's edge. They're given where they lie in the gap and both charges keep the carrier on the defect, and don't show that it glows. A width is at half height, for a Gaussian. It takes one vibration along the line for all those in the cell, and so is narrower than they would give wherever soft and stiff ones both take part. A cross-section is for direct capture by many phonons alone, into one final structure, and is the coefficient over √(3kT/m), with the density-of-states mass. It leaves out capture through excited or hydrogen-like states, other vibrations, Auger capture and light, so a real one can be far larger. The carrier is taken to be in its band, though many oxides trap holes by themselves. A host's atom between the sites, with an empty site beside it, has sometimes just swung aside by about 1 Å, with its bonds whole. A small v is a vacancy.", "notes_with_values_in_HSE06_unless_they_name_another_method": ["In this host HSE06 traps a hole with no defect, about 0.35 eV from its band's edge. So a defect binds one only by as much as its level is deeper than that.", "Some of these results are doubtful; see the notes after them."], "band_gap_eV": {"HSE06": 5.62, "DD-r²SCAN": 6.33, "HISS": 6.49, "r²SCAN": 4.47}, "level_above_valence_band_eV": {"HSE06": 4.96, "DD-r²SCAN": 5.54, "HISS": 5.78, "r²SCAN": 4.28}, "distance_between_the_minima_u½Å": {"HSE06": 2.29, "DD-r²SCAN": 2.44, "HISS": 2.36, "r²SCAN": 2.33}, "longest_move_of_an_atom_Å": {"HSE06": 0.17, "DD-r²SCAN": 0.19, "HISS": 0.18, "r²SCAN": 0.19}, "part_of_each_relaxation_energy_from_ions_beyond_the_cell_eV": 0.29, "states": [{"charge": -1, "net_spin_μB": 1, "structure_in_HSE06": "One Si lies 0.62 Å from a 7-fold site of Hf, with 3 O at 1.67 to 1.70 Å.", "relaxation_energy_eV": {"HSE06": 1.34, "DD-r²SCAN": 1.4, "HISS": 1.48, "r²SCAN": 1.19}, "phonon_energy_meV": {"HSE06": 42, "DD-r²SCAN": 40, "HISS": 43, "r²SCAN": 38}, "Huang_Rhys_factor": {"HSE06": 29.0, "DD-r²SCAN": 31.0, "HISS": 31.0, "r²SCAN": 27.0}}, {"charge": -2, "net_spin_μB": 0, "structure_in_HSE06": "One Si lies 0.51 Å from a 7-fold site of Hf, with 3 O at 1.75 to 1.82 Å.", "relaxation_energy_eV": {"HSE06": 1.01, "DD-r²SCAN": 1.06, "HISS": 1.18, "r²SCAN": 0.78}, "phonon_energy_meV": {"HSE06": 37, "DD-r²SCAN": 36, "HISS": 39, "r²SCAN": 31}, "Huang_Rhys_factor": {"HSE06": 23.0, "DD-r²SCAN": 25.0, "HISS": 26.0, "r²SCAN": 19.0}}], "electron_capture": {"reaction": "Si_Hf(-1) + e⁻ → Si_Hf(-2)", "centre": "repulsive", "energy_released_eV": {"HSE06": 0.66, "DD-r²SCAN": 0.79, "HISS": 0.72, "r²SCAN": 0.19}, "barrier_on_the_curves_eV": {"HSE06": 0.04, "DD-r²SCAN": 0.02, "HISS": 0.06}, "Marcus's_barrier_eV": {"HSE06": 0.06, "DD-r²SCAN": 0.04, "HISS": 0.07, "r²SCAN": 0.16}, "absorbed_light_that_frees_the_carrier_eV": {"HSE06": 1.99, "DD-r²SCAN": 2.2, "HISS": 2.2, "r²SCAN": 1.37}, "direct_multiphonon_cross_section_at_300_K_cm²": {"HSE06": 4e-17, "DD-r²SCAN": 9e-17, "HISS": 1.9e-17, "r²SCAN": 6.9e-19}, "its_range_among_the_hybrids_in_decades": 0.7, "in_HSE06": {"coupling_eV_per_u½Å": 0.027, "coupling_taken_at": "Si_Hf(-2)", "Sommerfeld_factor_at_300_K": 0.015, "coefficient_at_300_K_cm³_per_s": 3.5e-10, "cross_section_cm²": {"150 K": 1e-17, "450 K": 7.6e-17}, "its_activation_energy_near_300_K_eV": 0.05}}, "hole_capture": {"reaction": "Si_Hf(-2) + h⁺ → Si_Hf(-1)", "centre": "attractive", "energy_released_eV": {"HSE06": 4.96, "DD-r²SCAN": 5.54, "HISS": 5.78, "r²SCAN": 4.28}, "barrier_on_the_curves_eV": {"HSE06": "over 2.5", "DD-r²SCAN": "over 2.5", "HISS": "over 2.5"}, "Marcus's_barrier_eV": {"HSE06": "over 2.5", "DD-r²SCAN": "over 2.5", "HISS": "over 2.5", "r²SCAN": "over 2.5"}, "emitted_light_eV": {"HSE06": 3.62, "DD-r²SCAN": 4.13, "HISS": 4.3, "r²SCAN": 3.09}, "its_width_at_0_K_eV": {"HSE06": 0.62, "DD-r²SCAN": 0.62, "HISS": 0.65, "r²SCAN": 0.59}, "doubts_on_the_cross_section": "In HSE06 the capture releases over three times its relaxation energy, where one vibration gives far too little, and other routes usually take over. An attractive centre often captures much faster through its hydrogen-like states.", "direct_multiphonon_cross_section_at_300_K_cm²": {"HSE06": "under 1e-24", "DD-r²SCAN": "under 1e-24", "HISS": "under 1e-24", "r²SCAN": "under 1e-24"}, "in_HSE06": {"coupling_eV_per_u½Å": 0.0039, "coupling_taken_at": "Si_Hf(-1)", "Sommerfeld_factor_at_300_K": 18.0}}, "agreement_between_methods": {"the_level_lies": {"in the gap's upper half": "HSE06, DD-r²SCAN, HISS and r²SCAN"}, "the_lower_barrier_on_the_curves_is": {"the electron's": "HSE06, DD-r²SCAN, HISS and r²SCAN"}, "the_electron's_capture_is": {"not inverted": "HSE06, DD-r²SCAN, HISS and r²SCAN"}, "the_hole's_capture_is": {"inverted": "HSE06, DD-r²SCAN, HISS and r²SCAN"}, "range_of_λ_among_the_hybrids_as_percent_of_its_mean": 13}, "atoms_in_HSE06": {"orbital_that_takes_the_carrier": "By Löwdin's projections at x = 0.5 and one k-point, which can make like atoms differ, it has 61% on Si1 (mostly s), and 2% on the half of the atoms that is furthest from the defect.", "bonds_and_near_distances_that_change_most_Å_from_-1_to_-2": ["O2–Si1 1.684 → 1.820", "O3–Si1 1.699 → 1.818", "Zr3–O1 2.241 → 2.157", "O1–Si1 1.669 → 1.750", "Zr2–O3 2.255 → 2.180", "O7–Zr1 2.211 → 2.271"], "columns": "atom | place at x = 0, in Å from the defect's middle | move to x = 1, in Å | moments at x = 0 and 1, in μB | Bader charges likewise", "nearest_atoms": ["O1 | -1.01 1.14 -0.69 | 0.03 0.15 0.00 | 0.07 0.00 | -1.55 -1.53", "O2 | 0.30 0.48 1.58 | 0.04 0.01 -0.03 | 0.04 0.00 | -1.54 -1.50", "O3 | 1.47 0.42 -0.74 | 0.05 0.04 -0.07 | 0.05 0.00 | -1.55 -1.51", "O4 | 1.10 -1.98 1.24 | 0.02 -0.07 0.03 | 0.03 0.00 | -1.35 -1.34", "O5 | -1.71 -1.60 1.23 | -0.06 -0.05 0.05 | 0.04 0.00 | -1.33 -1.33", "O6 | 1.04 -2.13 -1.49 | 0.11 -0.12 -0.06 | 0.03 0.00 | -1.35 -1.35", "Zr1 | -0.57 2.15 2.48 | 0.02 -0.05 -0.04 | 0.01 0.00 | 2.74 2.73", "Zr2 | 2.08 -0.65 -2.63 | 0.00 0.01 0.02 | 0.01 0.00 | 2.75 2.74", "Zr3 | -0.51 2.12 -2.65 | -0.01 0.01 0.01 | 0.01 0.00 | 2.73 2.72", "O7 | -1.82 3.48 3.73 | 0.00 0.00 0.00 | 0.00 0.00 | -1.39 -1.39"]}, "curves_in_HSE06": {"columns": "x | Q in u½Å | the cell's energy in eV above its own minimum, of Si_Hf(-1) | of Si_Hf(-2). Brackets mark a point that the curve leaves out, as one charge's electrons are changing their state there or before it, and a dash one that wasn't obtained.", "points": ["-1.58 | -3.62 | 2.486 | –", "-1.13 | -2.59 | 1.381 | (2.506)", "-0.74 | -1.69 | 0.598 | (1.821)", "-0.36 | -0.82 | 0.142 | 1.225", "0.00 | 0.00 | 0.000 | 0.727", "0.25 | 0.57 | 0.068 | 0.434", "0.50 | 1.14 | 0.269 | 0.202", "0.75 | 1.71 | 0.598 | 0.052", "1.00 | 2.29 | 1.050 | 0.000", "1.41 | 3.23 | 2.038 | 0.150", "1.82 | 4.16 | 3.291 | 0.601", "2.25 | 5.15 | 4.847 | 1.393", "2.72 | 6.21 | 6.720 | 2.587"]}, "host_crystal": {"primitive_cell_Å": ["0.0000 5.0511 0.0000", "-0.0077 0.0000 5.0781", "5.2654 0.0000 -0.0080"], "supercell_matrix": [[-2, 1, -1], [1, -2, -1], [-1, -2, 1]], "nearest_image_Å": 12.5, "means_over_directions_in_r²SCAN": {"optical_permittivity": 4.88, "static_permittivity": 23.6, "mean_longitudinal_optical_phonon_meV": 83}, "masses_of_one_band_and_valley_in_HSE06": {"electron": {"density_of_states": 1.8, "harmonic_mean": 1.8}, "hole": {"density_of_states": 2.5, "harmonic_mean": 1.7}}}, "notes_on_the_results": {"notes_with_values_in_HSE06_unless_they_name_another_method": ["At the other charge's structure Si_Hf(-2) has a lower electronic state than the one whose values are given: by 0.05 eV in DD-r²SCAN (net spin 0 μB) and 0.08 eV in r²SCAN (net spin 0 μB)."]}, "run_times": ["HSE06 relaxation and search for lower electronic states in our DFT code, 3 runs (144 atoms): 25 to 30 s each on one H100.", "HSE06 in our DFT code: both charges' relaxations, the points of both curves, and the searches for lower electronic states (144 atoms): 245 s on one H100.", "HSE06 relaxation of the perfect supercell, and band edges in the primitive cell, in our DFT code (144 atoms): 24 s on one H200.", "HSE06 electron–phonon couplings with the band edges in our DFT code (144 atoms): 142 s on one H100.", "DD-r²SCAN in our DFT code: both charges' relaxations, the points of both curves, and the searches for lower electronic states (144 atoms): 271 s on one H100.", "DD-r²SCAN relaxation of the perfect supercell, and band edges in the primitive cell, in our DFT code (144 atoms): 24 s on one H200.", "HISS in our DFT code: both charges' relaxations, the points of both curves, and the searches for lower electronic states (144 atoms): 303 s on one H100.", "HISS relaxation of the perfect supercell, and band edges in the primitive cell, in our DFT code (144 atoms): 34 s on one H200.", "r²SCAN in our DFT code: both charges' relaxations, the points of both curves, and the searches for lower electronic states (144 atoms): 1,233 s on 32 vCPUs (AMD EPYC 9755).", "r²SCAN relaxation of the perfect supercell, and band edges in the primitive cell, in our DFT code (144 atoms): 17 s on 32 vCPUs (AMD EPYC)."]}